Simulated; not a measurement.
{"step": "CHCHCHC(C)CH* → CHCHCH* + CHCC*", "face": "δ-Ni₂Si(100)", "about": "Part of a network of reactions for the thermal atomic layer deposition of Ni2Si on itself. The slab was cut from the crystal at rev-vdW-DF2's lattice (a = 5.016, b = 3.715, c = 7.040 Å), and is 6.9 Å thick, with its lowest 44% of atoms held and Ni outermost. In rev-vdW-DF2 it had the lowest surface energy, by only 1 to 3%, of 57 endings of 9 low-index faces that aren't polar, each in its smallest cell, at chemical potentials midway between those of the film's equilibria with its two neighbouring solids. In rev-vdW-DF2's tests of this slab with Cl, CO and an adatom, a finer k-mesh than the energies' moved an energy of adsorption by up to 0.007 eV (0.5%), a wider cell (where the site was the same) by 0.009 eV (0.7%), and more held layers by 0.07 eV (5.0%), where the percentages are of those energies' mean size. The film is taken to be this form of the crystal, though it may grow in another, or be amorphous.", "method": "Plane-wave PAW DFT in our DFT code. rev-vdW-DF2 made the structures and vibrations, from starts that learned potentials proposed, and r²SCAN+rVV10, optB88-vdW and RPBE are single points on those structures. optB88-vdW is close kin to rev-vdW-DF2, so their agreement shows little, and RPBE has no dispersion, so it binds large fragments too weakly. A star marks what is adsorbed. Each fragment is alone in its cell on a clean face, where a film that grows is crowded and rough. Energies are electronic, with no zero-point energy unless they say so. The slab is Ni48Si24, with its lowest 32 atoms held, in a cell of 1.05 nm² by 22.5 Å, with a dipole correction. Its k-mesh is 2×2 shifted for structures and 3×3 for energies, which are extrapolated from a Gaussian smearing of 0.2 eV. Each energy had a search for lower electronic states. rev-vdW-DF2's also tested for a magnet, and the other methods have spin only where it found one. Wavenumbers are with the slab held still, so by the reduced mass the stretch of a bond to one of its atoms is too low, by up to about half where that atom is much the lighter. Reactants and products are each at their lowest found, and apart, from runs that aren't among those timed here. Atoms count as bonded within 1.22 times the sum of their covalent radii plus 0.1 Å, and hollows of different stacking aren't told apart.", "search": "The learned potential PET-MAD began 18 scans and 40 guesses with the bonds half made, and refined the lowest, which it also tried at 24 other places. Another learned potential climbed from 32 copies of the lowest tops. DFT tried 3 of the lowest paths, and a lower one may exist. Moves between sites and conformers are taken to be faster than the step. One calculator jumped between all these structures, which is the likely cause of any warning on its trajectory's energy.", "known_errors": ["Against 15 barriers of small molecules on Ru, Rh, Ir and NiAl, derived from measurements (three are those of functionals that match molecular beams, one of them RPBE), the mean absolute error was 0.41 eV (46% of the mean size) in rev-vdW-DF2, 0.50 (55%) in r²SCAN+rVV10, 0.35 (39%) in optB88-vdW and 0.16 (18%) in RPBE. On average rev-vdW-DF2 put the 7 from the gas 0.56 eV (77%) too low, the 5 splittings on the surface 0.29 eV (31%) too low and the 3 recombinations 0.28 eV (22%) too high. In rev-vdW-DF2, 29 differences between them of over 0.2 eV (0.87 on average) were 58% off, and 86% had the right sign. So rev-vdW-DF2 missed our pass mark (0.2 eV and 25%, with differences under 50% off and 85% right in sign). RPBE met it. Trends between faces are barely tested. No measured case had a halogen, a precursor or a large ligand, or was on Mo or a silicide.", "A random 162 steps were searched again on PET-MAD alone, about three times as hard and from another seed. In rev-vdW-DF2 its top was over 0.1 eV lower (about 14% of a typical barrier) in 24, and that much higher in 11. Only 10 of the lower ones were converged saddles that lead to the products, and those were at most 0.5 eV lower.", "As a test of the program alone, VASP made r²SCAN+rVV10 single points on the same structures for 1099 steps of smaller fragments without spin. Its barriers differed from our DFT code's by a mean 0.004 eV (0.6% of their mean size), and by at most 0.03."], "outcome": "The top is a saddle that was converged on DFT's forces, with a negative curvature along its mode. DFT relaxations from its two sides gave the structures before and after it. Those could stop at 0.05 eV/Å, so either may be a shelf and no true minimum.", "top_above_the_reactants_eV": {"rev-vdW-DF2": 1.52, "r²SCAN+rVV10": 1.47, "optB88-vdW": 1.64, "RPBE": 1.57, "range": "0.17 eV, 11% of their mean size (0.17 eV without RPBE)"}, "reaction_energy_eV": {"rev-vdW-DF2": 0.38, "r²SCAN+rVV10": 0.11, "optB88-vdW": 0.52, "RPBE": 0.34, "range": "0.41 eV, 121% of their mean size (0.41 eV without RPBE)", "signs": "agree"}, "rates": {"about": "By transition-state theory, at kT/h over the highest in free energy of the top and the two sides, with no tunnelling, diffusion or count of equivalent paths. Where two fragments meet, a constant is per site, and is to be multiplied by both coverages. The adsorbate's atoms vibrate harmonically on a rigid slab, with imaginary modes and those under 50 cm⁻¹ raised to that, which understates the entropy of what is loosely bound.", "°C": [200, 300, 400], "forward": {"rev-vdW-DF2_zero_point_change_to_the_top_eV": -0.14, "rev-vdW-DF2_prefactor_over_the_top_at_300_°C_per_s": "1.2e+13", "log10_rate_constant_per_s": {"rev-vdW-DF2": [-1.7, 1.0, 2.9], "r²SCAN+rVV10": [-1.1, 1.5, 3.3], "optB88-vdW": [-2.9, 0.0, 2.0], "RPBE": [-2.2, 0.6, 2.5], "range": [1.8, 1.5, 1.3], "range_without_RPBE": [1.8, 1.5, 1.3]}}, "backward": {"rev-vdW-DF2_zero_point_change_to_the_top_eV": -0.03, "rev-vdW-DF2_prefactor_over_the_top_at_300_°C_per_s": "2.6e+12", "log10_rate_constant_per_s": {"rev-vdW-DF2": [0.6, 2.7, 4.1], "r²SCAN+rVV10": [-1.7, 0.8, 2.5], "optB88-vdW": [0.9, 2.9, 4.3], "RPBE": [-0.3, 1.9, 3.5], "range": [2.6, 2.1, 1.8], "range_without_RPBE": [2.6, 2.1, 1.8]}}}, "in_rev-vdW-DF2": {"apart": {"CHCHCHC(C)CH*": "C to 3 Ni and 1 Si; C to 1 Ni and 1 Si (×2)", "CHCHCH*": "C to 1 Ni and 1 Si; C to 1 Ni; C to 2 Ni and 1 Si", "CHCC*": "C to 3 Ni and 1 Si; C to 1 Ni; C to 1 Ni and 1 Si"}, "along_the_path": {"before": {"eV_against_the_top_on_the_structures_mesh": -1.51, "parting_C2–C5_Å": 1.45, "bonded": "C to 2 Ni and 1 Si; C to 1 Ni (×2); C to 1 Ni and 1 Si; C to 2 Ni"}, "top": {"eV_against_the_top_on_the_structures_mesh": 0.0, "parting_C2–C5_Å": 2.17, "bonded": "C to 2 Ni and 1 Si; C to 1 Ni (×2); C to 1 Ni and 1 Si; C to 2 Ni"}, "after": {"eV_against_the_top_on_the_structures_mesh": -0.87, "parting_C2–C5_Å": 3.31, "bonded": "C to 2 Ni and 1 Si; C to 1 Ni; C to 1 Ni and 1 Si; C to 2 Ni (×2)"}}, "at_the_top": {"bonds_to_the_slab_Å": {"C1–Si(s)": [1.87], "C1–Ni(s)": [1.88, 2.19], "C2–Ni(s)": [2.04], "C3–Si(s)": [1.86], "C3–Ni(s)": [2.1], "C5–Ni(s)": [1.92], "C9–Ni(s)": [1.91, 2.02]}, "own_bonds_Å": {"C1–C2": 1.35, "C2–C3": 1.4, "C5–C7": 1.38, "C7–C9": 1.42}, "bader_charge_e": -2.14, "bader_charges_e": {"C1": -0.86, "C2": -0.18, "C3": -0.73, "C5": -0.23, "C7": -0.01, "C9": -0.3}, "work_function_eV": {"clean": 4.95, "with_it": 4.6}, "d_band_centre_of_the_bonded_atoms_when_clean_eV": -1.55, "largest_move_of_a_slab_atom_Å": 0.51, "wavenumbers_cm-1": "422i 185 196 261 320 321 332 378 426 459 466 568 587 627 640 714 730 860 1012 1023 1082 1092 1202 1244 1390 1491 2937 2968 2995 3060", "structure_Å": "C1 0.00 0.00 0.65; C2 0.99 -0.80 1.12; C3 1.45 -2.11 1.07; H4 1.86 -2.65 1.93; C5 2.76 0.32 1.70; H6 3.35 -0.22 2.45; C7 2.35 1.60 2.03; H8 2.73 1.99 2.98; C9 1.42 2.43 1.35; H10 1.04 3.27 1.96; Ni(s) 0.76 -0.39 -1.36; Si(s) -1.47 -0.12 -0.51; Ni(s) 0.18 1.77 0.06; Ni(s) 2.77 -0.79 0.13; Si(s) 1.17 -2.75 -0.66; Ni(s) 1.83 3.43 -0.36"}}, "run_times": ["a search for a fragment's poses with the learned potential PET-MAD (82 atoms): 536 s on 16 vCPUs (AMD EPYC).", "a search for a step's saddles with the learned potential PET-MAD (82 atoms): 962 s on 16 vCPUs (Intel Xeon).", "rev-vdW-DF2 search for a saddle and its ends in our DFT code, with the learned potential PET-MAD choosing the steps, 2 runs (82 atoms): 2,045 to 3,912 s each on 16 vCPUs (Intel Xeon).", "rev-vdW-DF2 relaxation of a slab in our DFT code (72 atoms): 23 s on 16 vCPUs (AMD EPYC).", "rev-vdW-DF2 single point on a slab in our DFT code, with a search for lower electronic states, 3 runs (72 to 82 atoms): 21 to 210 s each on 16 vCPUs (AMD EPYC).", "r²SCAN+rVV10 single point on a slab in our DFT code, with a search for lower electronic states, 2 runs (72 to 82 atoms): 89 to 176 s each on 16 vCPUs (AMD EPYC, Intel Xeon).", "optB88-vdW single point on a slab in our DFT code, with a search for lower electronic states, 2 runs (72 to 82 atoms): 32 to 76 s each on 16 vCPUs (AMD EPYC, Intel Xeon).", "RPBE single point on a slab in our DFT code, with a search for lower electronic states, 2 runs (72 to 82 atoms): 26 to 38 s each on 16 vCPUs (AMD EPYC).", "searches for saddles and their ends with a learned potential, and not DFT (82 atoms): 18 s on one shared H100.", "rev-vdW-DF2 force constants of an adsorbate by finite differences in our DFT code, 2 runs (82 atoms): 322 to 543 s each on 16 vCPUs (AMD EPYC, Intel Xeon)."]}